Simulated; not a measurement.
{"formula": "K2Sr2NpO6", "space_group": "C2/m", "property": "Mössbauer parameters", "of": {"nucleus": "237Np"}, "method": {"name": "r²SCAN", "program": "dft", "known_error": "In our tests its isomer shifts missed 6 measured ones by 6 mm/s on average, of a range of 92."}, "notes": ["The parameters are for atoms at rest. They are calculated with harder PAW data than usual. Velocities are for the γ ray of 59.54 keV. They are calculated without the U, on the structure and in the magnetic order that r²SCAN+U gave. The coupling is eQVzz, for the ground level's tabulated quadrupole moment Q of +3886 mb (Stone, IAEA, INDC(NDS)-0833, 2021).", "The isomer shift is against NpAl₂, from the density at the nucleus by a straight line that is fitted to the measured shifts of 6 sites. So few sites, of which only one is in a metal, make the known error itself unsure. The one of Np(VI) was missed by 16 mm/s when it was left out of the fit. We haven't compared this nucleus's calculated couplings with measured ones.", "Spin–orbit coupling is left out, which can move the gradients at and beside Np. In our tests it moved some heavy elements' by next to nothing, and Bi's in Bi₂Se₃ by over half.", "The gradients are those of the magnetic state, whose order, uneven filling of the orbitals or slight distortion can give a site a gradient or an asymmetry that the structure's symmetry forbids.", "The line was fitted to shifts from −57 to +35 mm/s, so one outside that range may be further off.", "The remaining notes are on the crystal's structure and ground state.", "The ground state's moments on neptunium are the spins alone, without the orbital moments that spin–orbit coupling brings. The real moments on neptunium, and their order, may be quite different, or they may vanish.", "With spin–orbit coupling a gap in r²SCAN+U is usually too narrow, so it needn't be nearer the real one than the gap without.", "r²SCAN+U can choose the wrong magnetic order, or give one to a crystal that really has none."], "caution": "The crystal's structure or ground state is in some doubt; see the notes after the results.", "values": {"sites": {"Np": {"isomer_shift_mm_per_s": -60, "quadrupole_coupling_mm_per_s": null}}}, "structure": {"cell": {"a": 6.316, "b": 10.597, "c": 6.559, "beta": 107.88}, "sites": [["K", "4g", 0, 0.1677, 0], ["Sr", "4h", 0, 0.3375, 0.5], ["Np", "2c", 0, 0, 0.5], ["O", "4i", 0.213, 0, 0.3153], ["O", "8j", 0.195, 0.1458, 0.6788]], "relaxed_in": "r²SCAN+U (U = 1 eV on Np)", "starting_structure": "a calculated one from the Alexandria database"}, "ground_state": {"method": "r²SCAN+U", "program": "dft", "energy_above_hull_meV_per_atom": 25, "magnetic_order": "ferromagnetic", "kind_of_order_is_decided_in_this_method": false}, "notes_on_the_results": {"notes": ["At Np the calculation gives a quadrupole coupling eQVzz of +55.10 mm/s, from Vzz = +28.2 at 62° to its shortest bond (to O) and η = 0.50, with Vzz in 10²¹ V/m².", "No quadrupole coupling is given as a value, since the f shell may be partly filled, and this calculation can't be relied on for which of its orbitals are filled.", "No hyperfine field is given, since at Np it usually comes mostly from the 5f electrons' orbital moment, which needs spin–orbit coupling.", "The remaining notes are on the crystal's structure and ground state.", "The magnetic order is undecided, since the lowest states are too close to rank with confidence.", "The electrons with a U may settle in several states, and this is the lowest that a search found in this cell."]}, "run_times": {"this_property": ["r²SCAN single point (11 atoms, 45 k-points, spin-polarised): 30 s on 4 vCPUs (Intel Xeon).", "r²SCAN single point (11 atoms, 192 k-points, spin-polarised): 26 s on 16 vCPUs (Intel Xeon).", "r²SCAN single point with electric field gradients (11 atoms, 192 k-points, spin-polarised, 800 eV cutoff): 50 s on 16 vCPUs (Intel Xeon).", "Together these used 22 vCPU-minutes."]}}